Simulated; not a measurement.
{"formula": "CeAgMnF6", "space_group": "P-31c", "property": "orbital make-up of the electronic states", "method": {"name": "r²SCAN+U (U = 1 eV on Ce and 1.7 eV on Mn), with Löwdin's projections of the states", "program": "dft", "known_error": "We haven't tested it with a U on an f shell, and without a U another choice of orbitals often changes a share by 10 to 60% of itself, and typically moves a centre by 0.1 eV, or by 0.3 for an early metal's d and 0.7 for a metal's p."}, "notes": ["The DFT code projects the states on free atoms' orbitals, made orthogonal by Löwdin's method, and our own script averages over energy, so counts and shares are approximate.", "A shell's centre is the mean energy of the middle 80% of its filled states, over all its element's atoms, and its marks are the means around their 10% and 90% points. Its count includes its share of the bonds, so a formally empty shell has one too.", "What a shell has below the lowest energy that is counted, as in the 2s bands of N, O and F, is left out, so its count can be short.", "Energies are from the valence-band top, and states are counted down to −12 eV. A shell may have gaps between its marks, so its centre is a mean and needn't be a level. Weight in a distant band can pull a mark far out, and the centre too.", "The U lowers the filled states of the shell that it acts on and raises the empty ones, so these figures depend on its size.", "The shares of the highest filled and the lowest empty state are means over any states that are degenerate with them. Those within 0.3 eV can differ, since a flatter band nearby can outweigh that state.", "The d shell of Ce is wide enough to take in part of the neighbours' states, so its weight in the filled states can be too high.", "These states are calculated without spin–orbit coupling, which would split Ce 4f.", "The remaining notes are on the crystal's structure and ground state.", "In our tests on five chlorides and bromides, the gap in r²SCAN with a U was up to 1.5 eV too narrow. We have tested no fluoride, whose gap may be several eV too narrow.", "r²SCAN+U can choose the wrong magnetic order, or give one to a crystal that really has none."], "caution": "Some of these results are doubtful; see the notes after them.", "values": {"filled_shells": {"Ag 4d": {"electrons_per_atom": 10.0, "centre_eV": -2.24, "lower_mark_eV": -3.6, "upper_mark_eV": -1.7}, "Ce 5d": {"electrons_per_atom": 0.9, "centre_eV": -6.09, "lower_mark_eV": -6.8, "upper_mark_eV": -4.5}, "Ce 4f": {"electrons_per_atom": 1.2, "centre_eV": -0.38, "lower_mark_eV": -4.6, "upper_mark_eV": 0.0}, "Mn 3d": {"electrons_per_atom": 5.1, "centre_eV": -3.09, "lower_mark_eV": -6.3, "upper_mark_eV": -1.4}, "F 2p": {"electrons_per_atom": 5.6, "centre_eV": -5.44, "lower_mark_eV": -6.5, "upper_mark_eV": -4.2}}, "shares_within_0.3_eV_of_the_valence_band_top_percent": {"Ce 4f": 100}, "shares_within_0.3_eV_of_the_conduction_band_bottom_percent": {"F 2p": 3, "Ce 4f": 2, "the rest": 94}, "shares_of_the_highest_filled_state_percent": {"Ce 4f": 99}, "shares_of_the_lowest_empty_state_percent": {"F 2p": 2, "the rest": 97}, "other_spins_edge_below_the_valence_band_top_eV": 1.67, "other_spins_edge_above_the_conduction_band_bottom_eV": 0.26, "top_and_bottom_have_opposite_spins": false}, "structure": {"cell": {"a": 6.061, "c": 8.954}, "sites": [["Ag", "2b", 0, 0, 0], ["Ce", "2c", "1/3", "2/3", 0.25], ["Mn", "2d", "2/3", "1/3", 0.25], ["F", "12i", 0.0244, 0.3713, 0.6303]], "relaxed_in": "r²SCAN+U (U = 1 eV on Ce and 1.7 eV on Mn)", "starting_structure": "a calculated one from the Alexandria database"}, "ground_state": {"method": "r²SCAN+U", "program": "dft", "energy_above_hull_meV_per_atom": 151, "magnetic_order": "ferromagnetic", "kind_of_order_is_decided_in_this_method": false}, "notes_on_the_results": {"notes": ["The rest of the states lies in shells that aren't named, such as most elements' outer s, or in no orbital, as between the atoms. At the conduction-band bottom it is so large that the named shells are a poor description. Most metals' empty p shells aren't projected on, so their neighbours' counts and shares take in part of that weight.", "The remaining notes are on the crystal's structure and ground state.", "The magnetic order is undecided, since the lowest states are too close to rank with confidence.", "The gap depends on the order: in r²SCAN+U and on the same k-points, another state, with opposed spins and no net moment, has a gap that is 0.13 eV wider.", "The electrons with a U may settle in several states, and this is the lowest that a search found in this cell."]}, "run_times": {"this_property": ["r²SCAN+U single point with density of states (18 atoms, 75 k-points, 847-point k-mesh for the density of states, spin-polarised): 57 s on 16 vCPUs (Intel Xeon)."]}}